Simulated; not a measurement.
{"formula": "In2Te2Se", "space_group": "Cc", "property": "point defect", "of": {"defect": "interstitial Se"}, "method": {"name": "r²SCAN+rVV10 supercell at one k-point, searched from several starting structures in PBEsol, corrected for its size, and set against HSE06's band edges", "program": "VASP 6.6.1, with our DFT code for the band edges and the permittivity, and pydefect 0.10.1 for the correction", "known_error": "This sort of defect wasn't checked systematically, but donors' levels deeper than 0.1 eV were 0.4 eV from measured ones on average, and anion vacancies' 0.6 eV; formation energies were 0.5 eV off for Schottky and Frenkel pairs, nearly all in halides, and a like calculation of neutral oxygen vacancies was 0.8 eV off."}, "notes": ["Charges from +2 to −2 were calculated, in a supercell of 50 atoms whose images lie 12.2 Å apart. There, at one mean-value k-point, away from Γ, VASP relaxed 16 defect structures with PBEsol, and then, with r²SCAN+rVV10, the best at each charge that the defect held. A relaxation stops, often at its first step in the second functional, once it is predicted to gain under 4 meV more in the first or 8 meV in the second, and that gain is counted. One that runs out of steps may have up to 50 meV left. The size correction (after Kumagai and Oba) uses a static permittivity of 10.8 to 15.1 by axis.", "The remaining notes are on the crystal's structure and ground state.", "The gap in r²SCAN+rVV10 is typically 20 to 30% too narrow, by our tests.", "With spin–orbit coupling a gap in r²SCAN+rVV10 is usually too narrow, so it needn't be nearer the real one than the gap without."], "caution": "Some of these results are doubtful; see the notes after them.", "values": {"host_band_gap_eV": 1.69, "stable_charges": [2, 1, 0], "transition_levels": [{"charges": "+2/+1", "above_valence_band_eV": 0.23, "below_conduction_band_eV": 1.45}, {"charges": "+1/0", "above_valence_band_eV": 0.28, "below_conduction_band_eV": 1.41}], "formation_energy_with_fermi_level_at_valence_band_top_eV": {"+2": 0.77, "+1": 1.01, "0": 1.29, "-1": 3.24, "-2": 4.67}, "formation_energy_with_fermi_level_in_mid_gap_eV": 1.29, "growth_for_these_energies": {"favours_the_defect": "most", "chemical_potentials_from_elements_at_0_K_eV": {"Se": -0.44}, "in_equilibrium_with": ["the phases into which the crystal would decompose, in its place", "solid In₂Te₃ from our own calculations", "solid In₂Se₃ (structure by analogy)", "solid In₂Te₅ from the Materials Project"]}, "opposite_growth": {"chemical_potentials_from_elements_at_0_K_eV": {"Se": -0.7}, "in_equilibrium_with": ["the phases into which the crystal would decompose, in its place", "solid In₂Te₃ from our own calculations", "solid In₂Se₃ (structure by analogy)", "solid In₇Te₁₀ from the Materials Project"], "adds_to_formation_energy_eV": 0.26}, "unpaired_electrons": {"+2": 0, "+1": 1, "0": 0}, "capture_of_a_carrier": {"charge_before": 1, "captures": "electron", "zero_phonon_line_eV": 1.41, "relaxation_energy_eV": 0.57, "mean_phonon_energy_meV": null, "huang_rhys_factor": null, "classical_barrier_to_nonradiative_capture_eV": null, "emission_peak_if_radiative_eV": 0.84, "emission_width_at_300_K_eV": 0.41}}, "structure": {"cell": {"a": 7.445, "b": 12.829, "c": 7.536, "beta": 109.44}, "sites": [["In", "4a", 0, 0.0895, 0], ["In", "4a", 0.046, 0.2575, 0.5094], ["Te", "4a", 0.1494, 0.2773, 0.9034], ["Te", "4a", 0.1939, 0.076, 0.3937], ["Se", "4a", 0.1397, 0.4185, 0.3629]], "relaxed_in": "r²SCAN+rVV10", "starting_structure": "a calculated one, made by putting other elements into a structure from the Materials Project or the Crystallography Open Database and relaxing it with the learned potential PET-OMat"}, "ground_state": {"method": "r²SCAN+rVV10", "program": "our DFT code", "energy_above_hull_meV_per_atom": 11, "magnetic_order": "none"}, "notes_on_the_results": {"notes": ["Aligned by the mean electrostatic potential, HSE06's valence-band top lies 0.24 eV below r²SCAN+rVV10's, and its conduction-band bottom 0.16 eV above r²SCAN+rVV10's, whose gap is 1.28 eV with the supercell's settings. These values leave out spin–orbit coupling, which narrows the ground state's gap by 0.17 eV. Unless it is said below, a deep level stays put while those edges move, so its depth changes by that edge's shift.", "No negative state was found to be stable in the gap (though the crossing (0/−2) lies only 0.01 eV inside the conduction band).", "At a charge of 0, it has 1 Se at 2.36 Å and 1 In at 2.53 Å, and one In atom has moved 0.8 Å away from it. At a charge of +1, with one unpaired electron and 57% of the atoms' spin on one Se, it has 2 Se at 2.59 to 2.68 Å and 1 Te at 3.14 Å, and one Se atom has moved 0.8 Å away from it. At a charge of +2, it has 2 Se at 2.58 to 2.63 Å and 1 Te at 2.75 Å.", "At a charge of −2 it or the atoms near it can rearrange, but the best such structure that was found misses being stable by 0.01 eV where it comes nearest: it has 3 In at 2.56 to 2.71 Å, and one Te atom has moved 1.0 Å away from it.", "These energies put the crystal 11 meV per atom above its competing phases of other formulas, which is within the functional's error, so it is taken as level with them, which narrows the chemical potentials' range or fixes them. From its element at 0 K, whatever else that would form, it costs 0.44 eV less.", "At a charge of +1 the defect can capture an electron from the conduction-band bottom, which frees 1.41 eV. The atoms then rearrange, by 71.8 amu^½ Å in mass-weighted distance, and give 0.57 eV to phonons, so the emission peaks at 0.84 eV. Of that relaxation, 0.06 eV is the correction for the cell's size, mostly for the ions' polarisation beyond it. The motion and its forces are only those within the cell. An atom moves by 1.5 Å or more, so that distance is too long if a like site lies nearer. By the forces that set off that motion, the phonons' mean energy is 12 meV, and so the Huang–Rhys factor is 47. That makes the band 0.19 eV wide at half its height in the cold, and 0.41 eV at 300 K. The two states' parabolas cross 0.31 eV up, which is the classical barrier to capture without light. Any error in HSE06's gap passes into these energies. One pair of parabolas doesn't describe so long a move, so the phonons' energy, the Huang–Rhys factor and the barrier can't be trusted. In our tests in GaN, this method's emission peaks were 0.15 to 0.9 eV too low.", "That near the valence-band top, and at so high a charge, (+2/+1) may not lie in the gap at all, given the error of the correction for the cell's size. Not every starting structure settled in the search for a distortion that traps a hole at a charge of −2, so a lower state at a charge of −1 may have been missed.", "The level (+2/+1) lies inside r²SCAN's own valence band, and would leave the gap if it moved with that edge to HSE06's. The charge +1 is stable by only 0.02 eV, which is within this method's error, so it may not be stable at all. Each charge's spin was chosen at a k-point that splits degenerate levels, and in PBEsol unless another came close there, so a higher one may be the true one. Only its likeliest places were calculated, so a lower one may have been missed. Only the nearest neighbours are listed, so longer bonds may be left out."]}, "run_times": {"this_property": ["Our DFT code, r²SCAN single point, 2 runs (10 atoms): 18 s (3×3×3 k-mesh) and 29 s (5×5×5 k-mesh) on 4 vCPUs.", "Our DFT code, r²SCAN single point with band energies, 3 runs (10 atoms): from 8 s (3×3×3 k-mesh, bands at 5 k-points) to 52 s (3×3×3 k-mesh, bands at 76 k-points) on 4 vCPUs, summing to 79 s.", "Our DFT code, HSE06 single point with band energies (10 atoms, 60 k-points, bands at 3 k-points): 2.7 min on 32 vCPUs (Intel Xeon).", "Our DFT code, r²SCAN DFPT Γ-point phonons, permittivity and Born charges with their ground state (10 atoms, 84 k-points, 135-point k-mesh for the density and further k-points of its own for the field's response): 7.0 min on 4 vCPUs (AMD EPYC).", "pydefect, finite-size charge corrections, 16 runs: 2 to 3 s each on 4 vCPUs, summing to 41 s.", "Its runs, timed or not, include those on the perfect crystal, and any on an element, but not those behind its hull of competing phases."]}}